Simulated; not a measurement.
{"formula": "BiOBr", "space_group": "P4/nmm", "property": "the optical frequencies, with the atoms that move in each", "method": {"name": "lattice dynamics at Γ, starting from the crystal as relaxed in LDA", "program": "our DFT code", "run_in": "LDA", "as_run": ["Our DFT code calculated the vibrations at Γ by perturbation theory in LDA, for the relaxed crystal."], "in_general": "The harmonic frequencies at the zone centre of the primitive cell are calculated in the ground state's own method and magnetic order, for a metal or an insulator. They leave out the longitudinal shift, anharmonicity and the rest of the zone, so they can't show that a crystal is stable. Against 15 or more crystals' measurements, r²SCAN's and HSE06's highest frequency was typically 2 or 3% off, more if soft. Our DFT code gives the force constants, or VASP the forces on displaced atoms, from which our own scripts take them. The scripts impose the crystal's symmetry and the acoustic sum rule, and find the modes."}, "notes": ["Our DFT code calculated the vibrations at Γ by perturbation theory in LDA, for the relaxed crystal."], "structure": {"origin_choice": 2, "cell": {"a": 3.883, "c": 7.886}, "sites": [["Bi", "2c", 0.25, 0.25, 0.1576], ["O", "2a", 0.75, 0.25, 0], ["Br", "2c", 0.25, 0.25, 0.6517]], "relaxed_in": "LDA", "starting_structure": "a measured one from the Crystallography Open Database"}, "values": {"lowest_optical_vibration_at_Γ_in_cm⁻¹": 73, "highest_vibration_at_Γ_without_the_longitudinal_shift_in_cm⁻¹": 461}, "notes_on_the_results": {"notes": ["Optical vibrations at Γ in cm⁻¹, each with the element that has the largest share of its kinetic energy: 73 (×2, 97% Bi), 73 (×2, 71% Br), 98 (×2, 97% Br), 101 (73% Br), 114 (83% Br), 164 (83% Bi), 285 (×2, 95% O), 387 (100% O), 435 (×2, 100% O), 461 (95% O). In a polar crystal these are the transverse frequencies.", "Each element's frequency in cm⁻¹, if one of its atoms moved in every primitive cell, all in step, with the other atoms held, as a root mean square over sites and directions: Bi 97, O 384 and Br 96. That leaves out the forces between an atom and its own copies, the nearest 3.9 Å away, so an atom that moved alone could be far faster. The root mean square of all the frequencies at Γ, with the three acoustic ones as zero, is 235 cm⁻¹."]}, "run_times": {"this_calculation": ["Our DFT code, LDA DFPT Γ-point phonons with their ground state (6 atoms, 128 k-points): 25 s on 4 vCPUs (AMD EPYC)."]}}